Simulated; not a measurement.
{"property": "how strain changes a hop's barrier", "host": "zinc-blende ZnSe", "formula": "ZnSe", "defect": "an interstitial Co", "symbol": "Co_i", "method": "Plane-wave PAW DFT, in a supercell of 256 sites with one k-point away from Γ, Gaussian smearing of 0.01 eV and no symmetry, at 0 K and without vibrations, dispersion or spin–orbit coupling. The starts are the lowest form and the highest saddle of the lowest path for long-range travel that a search with elastic bands had found in r²SCAN, without strain and with an older build. r²SCAN relaxed the atoms to 0.005 eV/Å without strain, and to 0.01 at each strain of the series. The saddle, to twice those forces, came from a minimum-mode search that tested its curvature and order once but not its ends, and was mostly followed by relaxations across that mode and our own Newton steps along it. HSE06 and PBEsol each moved the atoms again, without strain. Each method has its own lattice and elastic constants, and its cutoff's middle is 570 eV in r²SCAN, 390 eV in HSE06 and 390 eV in PBEsol. Each relaxed cell was searched for lower electronic states, with an open shell's net spin held. A strained one starts from the unstrained structure and magnetic order, so another form may come lower under strain. Dipoles come from the stress less the perfect supercell's, averaged over the defect's own symmetry. Charged formation energies have Kumagai and Oba's correction, with r²SCAN's static permittivity and its slope in the strain. Their dipoles take the band edge's own slope, in place of the program's estimated offset. A barrier is a plain difference of energies.", "known_error": "This kind missed its check against measurements. The main methods missed five measured migration volumes, all small, by 93% of their mean size on average. Only one was in a host with a gap, germanium, where r²SCAN has the right sign but over twice the size. No saddle's anisotropy was checked. A migration volume can depend on the supercell's size, mostly in oxides and Ge. In r²SCAN a larger supercell changed 13 of 77 migration volumes by over 10% and 0.5 Å³, with a median of 19% among those. Ten of them were among the 32 in oxides, and two among the five in Ge.", "definitions": "Strain and stress are positive in tension. The conventional cell's a lies along x and its b in the plane of x and y, and tensors are listed as xx, yy, zz, yz, xz and xy. The elastic dipole is minus the formation energy's slope in the strain, with the atoms' chemical potentials fixed. The relaxation volume is that energy's slope in the pressure, where 1 Å³ is 6.24 meV/GPa. It's the crystal's change of volume at a fixed number of sites. An atom's listed neighbours are only its nearest, and may leave out bonds that are over about a tenth longer. A charged defect's values depend on where its electrons go, and have the Fermi level tied to the valence band's top unless they name the conduction band. Where a strain splits either edge, dipoles and slopes take its mean. The barrier is the saddle's energy over the lowest form's, which needn't lie beside it, and leaves out the defect's formation. The migration dipole is the saddle's less the mean over the lowest form's orientations, and a positive migration volume means that pressure raises the barrier. Under biaxial strain the crystal is a film on the named plane with a free face, and under uniaxial stress a bar along the named direction with free sides, both by linear elasticity. Planes or directions that are alike in r²SCAN are listed apart where another method tells them apart. They may be alike only by chance. Otherwise that method's state has less symmetry, or a slight distortion was averaged away in r²SCAN, and then which of them is singled out is arbitrary. Slopes are for the printed orientation under each equivalent plane or direction. The series takes at each sign the one that lowers the energy most, as if the defect could turn, and does so for the form and the saddle separately, so it gives the easiest copy of this hop, which needn't be enough for long-range travel. The barrier's slopes hold only while a strain splits the lowest form's orientations by less than kT.", "notes": ["This charge needn't be the stable one at a given Fermi level."], "host_crystal": {"space_group": "F-43m", "a_b_c_Å": {"r²SCAN": [5.667, 5.667, 5.667], "HSE06": [5.701, 5.701, 5.701], "PBEsol": [5.634, 5.634, 5.634]}, "volume_per_atom_Å3": {"r²SCAN": 22.74, "HSE06": 23.16, "PBEsol": 22.35}, "bulk_modulus_GPa": {"r²SCAN": 65, "HSE06": 62, "PBEsol": 65}, "elastic_constants_in_r²SCAN_GPa": {"C11": 90, "C12": 53, "C44": 41}, "band_gap_eV": {"r²SCAN": 1.88, "HSE06": 2.34, "PBEsol": 1.24}, "gap_under_pressure_meV_per_GPa": {"r²SCAN": 65.7, "HSE06": 72.1, "PBEsol": 60.9}}, "lowest_form": {"charge": 1, "net_spin_μB": 2, "structure_in_r²SCAN": {"point_group_within_0.04_Å": "-43m", "in_words": "One Co lies between the sites, with 4 Zn at 2.60 Å and 6 Se at 2.81 Å. The largest moments, in μB, are 1.85 on Co.", "nearest_atoms_Å": ["Co 0.00 0.00 0.00", "Zn -1.50 -1.50 1.50", "Zn 1.50 1.50 1.50", "Zn 1.50 -1.50 -1.50", "Zn -1.50 1.50 -1.50", "Se 0.00 0.00 2.81", "Se 0.00 0.00 -2.81", "Se 0.00 -2.81 0.00", "Se 2.81 0.00 0.00", "Se -2.81 0.00 0.00", "Se 0.00 2.81 0.00"]}, "Bader_charges_and_volumes_in_r²SCAN": "Co +0.53 e and 13.2 Å³; the perfect host's Se -0.84 e and 30.9 Å³; the perfect host's Zn +0.84 e and 14.6 Å³", "elastic_dipole_eV": {"r²SCAN": [3.3, 3.3, 3.3, 0.0, 0.0, 0.0], "HSE06": [3.1, 3.1, 3.1, 0.0, 0.0, 0.0], "PBEsol": [2.5, 2.5, 2.5, 0.0, 0.0, 0.0]}, "relaxation_volume_Å3": {"r²SCAN": 8.0, "HSE06": 7.9, "PBEsol": 6.2}, "relaxation_volume_with_the_Fermi_level_at_the_conduction_band_Å3": {"r²SCAN": 18.5, "HSE06": 19.4, "PBEsol": 16.0}}, "saddle": {"charge": 1, "net_spin_μB": 2, "structure_in_r²SCAN": {"point_group_within_0.04_Å": "m", "in_words": "One Co lies between the sites, with 1 Zn at 2.42 Å, 3 Se at 2.43 to 2.48 Å and 2 Zn at 2.60 Å. The largest moments, in μB, are 1.82 on Co.", "nearest_atoms_Å": ["Co 0.00 0.00 0.00", "Zn -0.89 0.89 -2.07", "Se -2.30 -0.66 -0.44", "Se 0.66 2.30 -0.44", "Se 0.61 -0.61 2.33", "Zn -0.92 -2.22 1.00", "Zn 2.22 0.92 1.00"]}, "Bader_charges_and_volumes_in_r²SCAN": "Co +0.48 e and 14.1 Å³", "elastic_dipole_eV": {"r²SCAN": [6.4, 6.4, 5.7, -0.1, 0.1, 0.6], "HSE06": [6.1, 6.1, 5.5, -0.2, 0.2, 0.7], "PBEsol": [5.7, 5.7, 5.1, 0.1, -0.1, 0.1]}, "relaxation_volume_Å3": {"r²SCAN": 15.1, "HSE06": 15.2, "PBEsol": 13.5}, "relaxation_volume_with_the_Fermi_level_at_the_conduction_band_Å3": {"r²SCAN": 25.6, "HSE06": 26.7, "PBEsol": 23.3}}, "hop": {"largest_moves_between_its_ends": "Co by (-1.6, 1.2, 1.3) Å", "barrier_eV": {"r²SCAN": 0.53, "HSE06": 0.54, "PBEsol": 0.54}, "migration_dipole_eV": {"r²SCAN": [3.1, 3.1, 2.5, -0.1, 0.1, 0.6], "HSE06": [3.0, 3.0, 2.4, -0.2, 0.2, 0.7], "PBEsol": [3.1, 3.1, 2.6, 0.1, -0.1, 0.1]}, "migration_volume_Å3": {"r²SCAN": 7.1, "HSE06": 7.3, "PBEsol": 7.3}, "slopes_of_the_barrier": {"meV_per_%_of_biaxial_strain": {"(0 0 1)": {"r²SCAN": -34, "HSE06": -33, "PBEsol": -32}, "(0 1 0), (1 0 0)": {"r²SCAN": -19, "HSE06": -19, "PBEsol": -20}}, "meV_per_%_of_strain_under_uniaxial_stress": {"[1 1 0]": {"r²SCAN": -23, "HSE06": -24, "PBEsol": -17}, "[1 -1 0]": {"r²SCAN": -11, "HSE06": -9, "PBEsol": -15}, "[1 0 -1], [0 1 1]": {"r²SCAN": -9, "HSE06": -8, "PBEsol": -11}, "[0 1 -1], [1 0 1]": {"r²SCAN": -11, "HSE06": -12, "PBEsol": -9}}}, "classical_rates_with_an_assumed_prefactor_of_1e13_per_s": {"at_400_°C": {"log10_of_hops_per_s": {"r²SCAN": 9.0, "HSE06": 9.0, "PBEsol": 9.0}, "factor_at_1_GPa_of_pressure": {"r²SCAN": 0.46, "HSE06": 0.46, "PBEsol": 0.46}, "range_of_the_methods_in_decades": 0.1}}}, "agreement_of_the_methods": "Each of the defect's volumes and slopes has 3 methods. Of the 11 that aren't close to zero, they agree on every sign, and their range is a median 18% of the largest size.", "series_in_r²SCAN": {"hydrostatic_pressure": {"volume_change_%": [-1.5, 0.0, 1.5], "pressure_GPa": [1.02, 0.0, -0.95], "lowest_form": {"mean_distance_from_Co_to_its_4_nearest_Zn_Å": [2.591, 2.599, 2.608]}, "saddle": {"mean_distance_from_Co_to_its_3_nearest_Zn_Å": [2.525, 2.539, 2.555]}, "barrier_eV": [0.575, 0.531, 0.488]}, "biaxial_strain_on_(0 0 1)_unless_another_is_named": {"strain_%": [-2.0, -1.0, 0.0, 1.0, 2.0], "stress_GPa": [-1.73, -0.84, 0.0, 0.78, 1.52], "volume_change_per_unit_strain": 0.83, "lowest_form": {"mean_distance_from_Co_to_its_4_nearest_Zn_Å": [2.59, 2.595, 2.599, 2.604, 2.609]}, "saddle": {"plane": ["(0 1 0)", "(0 1 0)", null, "(0 0 1)", "(0 0 1)"], "mean_distance_from_Co_to_its_3_nearest_Zn_Å": [2.524, 2.531, 2.539, 2.548, 2.557]}, "barrier_eV": [0.575, 0.552, 0.531, 0.499, 0.469]}, "uniaxial_stress_along_[1 1 0]_unless_another_is_named": {"strain_%": [-1.0, 0.0, 1.0], "stress_GPa": [-0.83, 0.0, 0.8], "volume_change_per_unit_strain": 0.42, "lowest_form": {"mean_distance_from_Co_to_its_4_nearest_Zn_Å": [2.597, 2.599, 2.602]}, "saddle": {"direction": ["[1 0 -1]", null, "[1 1 0]"], "mean_distance_from_Co_to_its_3_nearest_Zn_Å": [2.538, 2.539, 2.548]}, "barrier_eV": [0.54, 0.531, 0.509]}}, "run_times": ["r²SCAN relaxation and search for lower states of the perfect supercell, in the DFT code (256 atoms): 510 s on 32 vCPUs (Intel Xeon).", "r²SCAN relaxation and search for lower states, in the DFT code (257 atoms): 1,615 s on 32 vCPUs (AMD EPYC 9755).", "r²SCAN relaxations and searches for lower states under strain of the perfect supercell, in the DFT code, 5 runs (256 atoms): 1,090 to 2,419 s each on 32 vCPUs (AMD EPYC, AMD EPYC 9755, Intel Xeon).", "r²SCAN relaxations and searches for lower states under strain, in the DFT code (257 atoms): 11,178 s on 32 vCPUs (AMD EPYC 9755).", "r²SCAN saddle search and search for lower states, in the DFT code, in which at least one calculation stopped for want of memory: 1,777 s on 32 vCPUs (AMD EPYC 9755).", "r²SCAN saddle search and search for lower states, in the DFT code (257 atoms): 12,918 s on 32 vCPUs (AMD EPYC).", "r²SCAN saddle searches and searches for lower states under strain, in the DFT code, in which at least one calculation stopped for want of memory (257 atoms): 2,927 s on 32 vCPUs (AMD EPYC 9755).", "r²SCAN saddle searches and searches for lower states under strain, in the DFT code (257 atoms): 15,191 s on 32 vCPUs (AMD EPYC).", "HSE06 relaxation and search for lower states of the perfect supercell, in the DFT code (256 atoms): 89 s on one H100.", "HSE06 relaxation and search for lower states, in the DFT code (257 atoms): 105 s on one H100.", "HSE06 saddle search and search for lower states, in the DFT code (257 atoms): 405 s on one H100.", "PBEsol relaxation and search for lower states of the perfect supercell, in the DFT code (256 atoms): 365 s on 32 vCPUs (AMD EPYC 9755).", "PBEsol relaxation and search for lower states, in the DFT code (257 atoms): 1,337 s on 32 vCPUs (Intel Xeon Platinum 8259CL).", "PBEsol saddle search and search for lower states, in the DFT code (257 atoms): 1,836 s on 32 vCPUs (Intel Xeon 6975P-C)."]}